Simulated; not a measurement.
{"film": "amorphous Ga–Zn oxide (Ga:Zn = 5:1)", "defect": "two H in an oxygen vacancy", "method": "Plane-wave PAW DFT in VASP 6.6.1, with the potentials In_d, Ga_d_GW, Zn, O and H, at 450 eV, in a periodic amorphous cell of about 72 metal atoms, made self-consistent at the one k-point (¼, ¼, ¼). Each run begins with a rough one in PBEsol, which in a charged cell gives a BRMIX warning, as it starts from neutral atoms. Every run is a single point at a structure that r²SCAN relaxed in our DFT code, in a cell that a learned potential had quenched. A defect's structure is a minimum from a search about one site. It needn't be the lowest there, nor its charge the stable one. The cell has one defect for about 100 O, and a uniform background cancels any charge. Its O are matched to the perfect film's by the least movement, which also names any vacant site, and a distance from the defect is from the nearest of that site and its H. r²SCAN and LAK are meta-GGAs, and HSE06 is a screened hybrid. A hyperfine coupling, as ESR or ENDOR sees it, is between the cell's one unpaired electron and a nucleus, with the atoms at rest, scalar relativity and no spin–orbit coupling. It has an isotropic (Fermi contact) part and a dipolar one, and its principal values include both. The core's polarisation is included for O, and left out for the metals. The nuclear g-factors are 5.586 for ¹H, −0.758 for ¹⁷O, 1.231 for ¹¹⁵In, 1.344 for ⁶⁹Ga and 0.350 for ⁶⁷Zn, from PySCF's table. An atom's spin is that within its own sphere, so the atoms' spins add up to less than one, and H's small sphere holds only about 37% of a neutral H atom's. The spread is the share of the atoms over which the spin lies, by the participation ratio of their spins' sizes. The pattern's standard deviation is that in field of all the ESR lines together, resolved splittings included, from the couplings of all the cell's In, Ga and H, taken as those isotopes, over all directions, at a g of 2 and in a much greater field. It isn't one line's width, and where one nucleus gives most of it, ESR may see separate lines. In, Ga and Zn count as bonded to O within 2.65, 2.35 and 2.5 Å, and to H within 2.45, 2.2 and 2.25, and H to O within 1.3.", "film's_making": "The film is modelled by 8 cubic, periodic and stoichiometric cells of 174 atoms, with no surface and no hydrogen of their own. A learned potential cooled each from a melt, at 10 K/ps from 1,900 to 700 K, at no pressure. r²SCAN relaxed the cells to zero pressure, though a cube keeps a shear stress of about 1 GPa, and aged them: it put a vacancy (neutral, and +2) or a proton at each O, or a hydride beside each metal atom, relaxed, undid that and relaxed again, and kept any form that was over 0.04 eV lower with no O–O or metal–metal bond. A wider search can still find lower ones. A sputtered or ALD film isn't made so, and its structure may differ.", "known_errors": "Such a form is almost never the stable one, and many sites have none. In eight small radicals in r²SCAN, each element's largest principal values were on average within 3% of those of PySCF with all electrons. In another, whose spin lies in a p orbital of O, r²SCAN's isotropic part there was 50% too large, and HSE06's 4%. At a Zn with spin in its d shell, the core's term that is left out can exceed the isotropic coupling. In six defects' cells in r²SCAN, four k-points moved the largest isotropic coupling by at most 3%, though in three the gap closed, so a larger cell, which wasn't tried, might not hold the electron so. LAK's and HSE06's values are at r²SCAN's structure, and would differ at their own. No second code has repeated a film.", "lab_check": "Against the largest principal values at ten nuclei, of interstitial Zn in ZnSe, H in CaF₂, muonium in MgO and the radicals ZnH, GaO and InO, HSE06's median miss was 5%, with eight within 30%, which passes our bars of 15% and three quarters. r²SCAN's was 5%, and LAK's 6%. But the only Ga and In among them, in GaO and InO, were 46 and 68% too small in HSE06, 30 and 44% in r²SCAN, and 10 and 12% in LAK. We found no measured coupling of a vacancy, or in a film.", "series": "Hyperfine couplings: pairs of H in oxygen vacancies in amorphous Ga–Zn oxide (Ga:Zn = 5:1)", "cell": {"name": "cell 1, site 151", "atoms_with_no_defect": "Ga60 Zn12 O102", "side_Å": 12.77, "film's_density_g/cm³": 5.2}, "charge": "+1", "hydrogen_is": "two H on metals", "metals_about_the_vacant_site_in_the_perfect_film": "Ga2Zn2", "electrons": "one fewer than O²⁻, OH⁻, H⁻ and H₂ need, as with a neutral H atom or a hole on O", "energy_over_the_mean_of_the_two_neighbouring_charges'_forms_in_HSE06_in_dft,_which_is_positive_if_this_form_is_never_the_stable_one_eV": 2.38, "spin's_spread": {"r²SCAN": 0.037, "LAK": 0.037, "HSE06": 0.032}, "atom_with_the_most_spin_in_its_sphere": {"r²SCAN": "H 174", "LAK": "H 174", "HSE06": "H 174"}, "nuclei,_which_are_any_H_and_the_atoms_with_the_most_spin_or_contact_density": [{"nucleus": "¹H of atom 174", "neighbours_(and_how_many_O_each_metal_has)": "Zn at 1.64 Å (3 O); nearest O at 2.26 and 2.38 Å; H at 2.12 Å", "spin_in_s,_p_and_d": {"r²SCAN": "0.208 0.000 0.000", "LAK": "0.208 0.000 0.000", "HSE06": "0.232 0.000 0.000"}, "isotropic_coupling_MHz": {"HSE06": 885}, "principal_values_MHz": {"HSE06": [882, 886, 888]}}, {"nucleus": "¹H of atom 173", "neighbours_(and_how_many_O_each_metal_has)": "Ga at 1.57 Å (3 O), Zn at 1.96 Å (3 O); nearest O at 2.47 and 2.67 Å; H at 2.12 Å", "spin_in_s,_p_and_d": {"r²SCAN": "0.018 0.001 0.000", "LAK": "0.018 0.001 0.000", "HSE06": "0.018 0.001 0.000"}, "isotropic_coupling_MHz": {"HSE06": 67.9}, "principal_values_MHz": {"HSE06": [62.2, 64.0, 77.5]}}, {"nucleus": "¹⁷O of atom 141", "neighbours_(and_how_many_O_each_metal_has)": "Ga at 1.86 Å (5 O), Zn at 1.89 Å (3 O), Zn at 1.99 Å (4 O), Zn at 2.40 Å (4 O)", "from_the_defect_Å": 2.38, "in_the_perfect_film": "Ga at 1.83 Å (5 O), Zn at 1.88 Å (4 O), Zn at 1.98 Å (4 O), Zn at 2.32 Å (4 O)", "moved_from_there_Å": 0.1, "spin_in_s,_p_and_d": {"r²SCAN": "0.005 0.167 0.000", "LAK": "0.005 0.176 0.000", "HSE06": "0.005 0.171 0.000"}, "isotropic_coupling_MHz": {"HSE06": -27}, "principal_values_MHz": {"HSE06": [6, 6, -94]}}, {"nucleus": "⁶⁷Zn of atom 62", "neighbours": "O at 1.89, 1.90 and 1.92 Å; H at 1.64 and 1.96 Å; nearest metal Zn at 2.90 Å", "from_the_defect_Å": 1.64, "in_the_perfect_film": "O at 1.88, 1.97, 1.99 and 2.01 Å; nearest metal Ga at 2.81 Å", "moved_from_there_Å": 0.04, "spin_in_s,_p_and_d": {"r²SCAN": "-0.017 0.003 0.117", "LAK": "-0.018 0.000 0.126", "HSE06": "-0.016 0.007 0.105"}, "isotropic_coupling_MHz": {"HSE06": -77}, "principal_values_MHz": {"HSE06": [-55, -76, -100]}}, {"nucleus": "¹⁷O of atom 156", "neighbours_(and_how_many_O_each_metal_has)": "Ga at 1.84 Å (5 O), Zn at 1.89 Å (4 O), Zn at 1.90 Å (3 O)", "from_the_defect_Å": 2.58, "in_the_perfect_film": "Ga at 1.86 Å (5 O), Zn at 1.96 Å (5 O), Zn at 1.97 Å (4 O), Ga at 2.14 Å (5 O)", "moved_from_there_Å": 0.53, "spin_in_s,_p_and_d": {"r²SCAN": "0.003 0.080 0.000", "LAK": "0.003 0.082 0.000", "HSE06": "0.003 0.074 0.000"}, "isotropic_coupling_MHz": {"HSE06": -22.4}, "principal_values_MHz": {"HSE06": [-7.5, -8.0, -51.6]}}, {"nucleus": "⁶⁹Ga of atom 48", "neighbours": "O at 1.81, 1.85 and 1.86 Å; H at 1.57 Å; nearest metal Zn at 3.10 Å", "from_the_defect_Å": 1.57, "in_the_perfect_film": "O at 1.83, 1.87, 1.90, 2.00 and 2.18 Å; nearest metal Zn at 2.88 Å", "moved_from_there_Å": 0.22, "spin_in_s,_p_and_d": {"r²SCAN": "0.008 0.016 0.003", "LAK": "0.008 0.016 0.003", "HSE06": "0.008 0.016 0.003"}, "isotropic_coupling_MHz": {"HSE06": 151}, "principal_values_MHz": {"HSE06": [140, 173]}}, {"nucleus": "⁶⁹Ga of atom 3", "neighbours": "O at 1.86, 1.89, 1.93, 1.98 and 2.14 Å; nearest metal Ga at 2.73 Å", "from_the_defect_Å": 2.39, "in_the_perfect_film": "O at 1.83, 1.87, 1.93, 1.99 and 2.15 Å; nearest metal Ga at 2.73 Å", "moved_from_there_Å": 0.03, "spin_in_s,_p_and_d": {"r²SCAN": "-0.003 -0.005 0.000", "LAK": "-0.004 -0.005 0.000", "HSE06": "-0.004 -0.005 0.000"}, "isotropic_coupling_MHz": {"HSE06": -62.6}, "principal_values_MHz": {"HSE06": [-61.2, -62.0, -64.7]}}, {"nucleus": "⁶⁹Ga of atom 29", "neighbours": "O at 1.81, 1.84, 1.85 and 1.86 Å; nearest metal Ga at 2.82 Å", "from_the_defect_Å": 2.36, "in_the_perfect_film": "O at 1.87, 1.92, 1.92, 1.93 and 1.94 Å; nearest metal Ga at 2.90 Å", "moved_from_there_Å": 0.45, "spin_in_s,_p_and_d": {"r²SCAN": "-0.001 -0.001 0.002", "LAK": "-0.001 -0.002 0.002", "HSE06": "-0.001 -0.001 0.002"}, "isotropic_coupling_MHz": {"HSE06": -24.3}, "principal_values_MHz": {"HSE06": [-21.7, -25.3, -26.1]}}], "ESR_pattern's_standard_deviation_mT": {"whole": {"r²SCAN": 15.9, "LAK": 15.7, "HSE06": 17.2}, "without_the_nucleus_that_adds_most": {"r²SCAN": 6.6, "LAK": 6.4, "HSE06": 6.8}}, "run_times": ["r²SCAN single point with spin, and hyperfine couplings, in VASP (175 atoms): 2,701 s on 16 vCPUs (AMD EPYC).", "LAK single point with spin, and hyperfine couplings, in VASP (175 atoms): 2,364 s on 16 vCPUs (AMD EPYC).", "HSE06 single point with spin, and hyperfine couplings, in VASP (175 atoms): 4,225 s on 32 vCPUs (AMD EPYC)."]}